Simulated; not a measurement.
{"formula": "MgAuGa", "space_group": "P-62m", "property": "vacancy", "of": {"defect": "Mg vacancy", "charge": 0}, "method": {"name": "r²SCAN supercell, relaxed in a fixed cell", "program": "dft", "known_error": "In 25 pure metals the vacancy's energy was 0.3 eV from the measured one on average and up to 1.1 eV off; no alloy or metallic compound was checked, and of magnetic compounds only two oxides, whose O vacancies were 0.3 and 0.9 eV too high."}, "notes": ["It is in a supercell of 54 atoms that repeats every 10.0 Å.", "Its cell was run without spin, so no moment was looked for.", "In the compound the chemical potential of Mg is at most its element's, and wherever it is lower, the vacancy costs less by as much.", "The values leave out spin–orbit coupling."], "caution": "Some of these results are doubtful; see the notes after them.", "values": {"formation_energy_with_its_atom_put_in_its_element_eV": 1.47, "the_same_with_no_atom_moved_eV": 1.6, "element_as": "hcp Mg (space group P6_3/mmc)", "change_of_net_moment_muB": null}, "structure": {"cell": {"a": 7.362, "c": 3.391}, "sites": [["Mg", "3f", 0.3824, 0, 0], ["Au", "1a", 0, 0, 0], ["Au", "2d", "1/3", "2/3", 0.5], ["Ga", "3g", 0.7177, 0, 0.5]], "relaxed_in": "r²SCAN", "starting_structure": "a measured one from the Crystallography Open Database"}, "ground_state": {"method": "r²SCAN", "program": "dft", "energy_above_hull_meV_per_atom": 0, "magnetic_order": "none"}, "notes_on_the_results": {"notes": ["The energy with no atom moved is rough, since it adds the gain by relaxing as found on the relaxation's coarser k-points.", "Relaxing moves the nearest atoms: 5 Au by 0.03 Å outwards on average; 6 Ga by 0.12 Å inwards on average.", "The final run's finer k-points raised the vacancy's energy by 0.11 eV, which is included. A learned potential (PET-OMat) gave DFT its first guess. It also pushed the atoms around this vacancy to look for other minima, and the lowest that it reached in that way led DFT to a higher form. Also relaxed: the same site from a pushed guess, 0.50 eV higher (its largest move is Au's 2.21 Å and its shortest new contact is Au–Au at 3.08 Å). That comparison is only on the relaxation's coarser k-points."]}, "run_times": {"this_property": ["The learned potential PET-OMat, relaxations of a supercell with a vacancy (53 atoms, 1 defect position): 31 s on 16 vCPUs (AMD EPYC).", "r²SCAN relaxation in a fixed cell, 3 runs (3×3×3 k-mesh, 4 steps): from 51 s to 56 s (both of those: 53 atoms) on 16 vCPUs (AMD EPYC), summing to 2.6 min.", "r²SCAN single point, 3 runs: from 44 s (53 atoms, 3×3×3 k-mesh) to 2.6 min (53 atoms, 175 k-points) on 16 vCPUs (AMD EPYC), summing to 4.1 min.", "r²SCAN single point (9 atoms, 162 k-points): 13 s on 4 vCPUs (AMD EPYC).", "Together these used 2.0 vCPU-hours.", "Its runs, timed or not, include those on the perfect crystal, but not any shared ones behind its element's energy."]}}